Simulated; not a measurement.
{"material": "amorphous SiO₂/largely crystalline HfO₂ with an oxide layer of 50% Li and 50% P", "family": "dipole layers between amorphous silica and largely crystalline hafnia", "design": {"dopant": "Li", "codopant": "P", "share": 50}, "added_cations_1e14_per_cm2": {"Li": 3.63, "P": 3.63}, "method": "Learned potentials made this structure. NEP89 quenched the two films, and PET-MAD relaxed them, and then, with every mass set to 25 u, melted the middle of the stack at 5000 K, held it at 3200 K for 4.5 ps, cooled it to 1400 K in 9 ps and then to 100 K, and relaxed it. r²SCAN at 500 eV (PAW, Γ point, dipole correction) then relaxed it for up to 12 steps, towards 0.12 eV/Å. Atoms tagged 0 stayed where the potentials put them, and those tagged 2 moved as one body. The undoped stacks' and crystalline oxides' values were calculated beforehand in the DFT code, with the same PAW files. A threshold shift is the vacuum step of a blank, which is the same stack with a layer of HfO₂, less this stack's. In trials with P alone, no chain of bonds joined the silica to the hafnia in 3 of 16 cells. The shift of such a cell is that of two separate faces with the oxide between them, and not of a bonded gate stack.", "check_against_measurements": "This method missed its check: for six elements, differences between mean shifts were 0.32 V off, where 0.25 was allowed and predicting no change gives 0.44. That supports a large change's direction, and not its size. The other quantities are unchecked. No measured shift was compared for Li. No measured shift was compared for P.", "limits": "There is no silicon channel, gate metal or fixed charge, and the layer was put at the interface by hand. The potentials have no explicit long-range electrostatics. PET-MAD's energies favour large dipoles more than r²SCAN's do, so it probably exaggerates differences between layers. The slab's free faces can set its gap. The melt's height is fixed by an assumed volume for each oxide, which the added thickness mostly repeats.", "note": "This is one small glass. Its step scatters from glass to glass by 0.6 to 1.2 V, depending on the layer, so only the mean of many is a prediction. A state's shares are as the DFT code divides it among the atoms, and another division would give other shares.", "zero_of_the_shifts": "The blank only adds HfO₂ to HfO₂, which should shift nothing, yet its vacuum step lies 0.26 ± 0.05 V from that of the stack with no layer, for an unknown cause. So the zero of these shifts is unsure by about that much, and those from the blank were mostly more negative than the measured ones.", "threshold_shift_of_all_cells_V": {"mean": -0.717, "standard_error": 0.1, "cells": 127, "mean_from_the_stack_with_no_layer": -0.445}, "r2SCAN": {"vacuum_step_hafnia_less_silica_eV": -1.033, "slab_gap_eV": 4.425, "highest_filled_state_shares": {"O": 0.95, "Si": 0.0, "Hf": 0.04, "P": 0.0, "Li": 0.0}, "lowest_empty_state_shares": {"O": 0.39, "Si": 0.0, "Hf": 0.61, "P": 0.0, "Li": 0.0}, "threshold_shift_V": -0.355, "largest_force_left_eV_per_angstrom": 0.532, "dopants": {"Li": {"effective_coordination_number": 3.06, "oxygen_bond_angstrom": 1.988, "share_of_its_oxygens_on_Si": 0.08, "share_of_its_oxygens_on_Hf": 0.58}, "P": {"effective_coordination_number": 3.87, "oxygen_bond_angstrom": 1.542, "share_of_its_oxygens_on_Si": 0.06, "share_of_its_oxygens_on_Hf": 0.69}}, "Si_O_Si_bridges": 47, "oxygens_on_one_Si": 2, "O_O_bonds": 0}, "structure_from_the_learned_potentials": {"cell_angstrom": [10.5, 10.5, 29.0], "elements": "O O O Si O O Si Si O O O O O O Si O O Si Si O O O Si O O Si Si Si Si O O O Si Si O O O O O O O O O Si O Si O O O O O O Si Si Si O Si O Si O Si O O Si O Si Si O O O O O O O Hf O O O Hf O O O Hf O O O O Hf Hf Hf O Hf Hf Hf O Hf Hf O Hf O Hf Hf O O O Hf Hf O O O O O Hf O O O Hf O O O Hf Hf O Hf O Hf Hf O O O O O O O O O Hf O O O O O O O P O Li P O O Li O P Li O O O Li O O P O O O", "tags": "00101011101100111000011000001111010101111000110011001100011111110000110021212221121112122211212111211121221221111212221222212111111222112222121211111111111111111111", "positions_angstrom": [[1.993, 1.491, 8.91], [4.124, 2.274, 7.513], [2.124, 8.718, 12.418], [9.264, 4.665, 5.989], [8.829, 9.662, 10.459], [5.684, 2.677, 5.482], [5.544, 10.408, 9.398], [3.69, 3.758, 11.276], [6.967, 0.813, 9.741], [8.797, 4.752, 7.544], [7.311, 2.885, 17.555], [0.87, 5.683, 9.676], [2.145, 7.383, 7.973], [10.11, 0.345, 8.666], [6.358, 5.098, 10.75], [9.986, 8.669, 12.502], [3.588, 3.519, 9.695], [0.971, 0.713, 7.903], [4.201, 2.12, 5.907], [4.209, 0.537, 5.545], [8.827, 8.846, 5.998], [3.553, 2.393, 12.118], [8.501, 0.146, 9.254], [0.707, 1.694, 6.62], [6.186, 9.282, 5.978], [2.077, 8.446, 6.741], [9.853, 7.606, 6.308], [4.667, 9.713, 6.366], [4.453, 1.057, 11.971], [4.696, 8.252, 12.454], [10.353, 4.092, 11.608], [6.639, 4.644, 9.203], [0.854, 7.152, 8.938], [8.814, 3.671, 11.353], [7.365, 2.613, 7.612], [5.206, 4.262, 11.528], [4.688, 10.034, 7.955], [4.453, 0.616, 10.406], [0.701, 6.48, 12.19], [0.823, 8.199, 10.186], [3.728, 0.106, 13.076], [10.065, 7.369, 7.935], [2.804, 2.816, 5.334], [7.881, 3.848, 8.53], [5.805, 8.974, 10.086], [7.439, 1.377, 13.068], [1.689, 9.894, 7.345], [1.978, 3.761, 7.611], [8.722, 3.193, 9.784], [5.826, 6.585, 10.764], [3.549, 8.567, 6.065], [7.71, 10.076, 8.002], [3.487, 8.984, 13.262], [0.975, 5.211, 11.245], [2.926, 2.761, 8.48], [8.186, 3.61, 5.316], [1.425, 3.113, 6.226], [7.346, 8.222, 12.104], [8.579, 9.247, 12.0], [8.277, 0.044, 12.874], [5.897, 8.05, 11.401], [8.344, 2.562, 12.429], [5.968, 1.384, 12.418], [0.808, 8.053, 11.82], [9.304, 6.249, 5.572], [7.235, 2.443, 5.99], [7.643, 9.903, 6.391], [7.726, 0.898, 5.7], [7.784, 4.921, 11.519], [2.456, 4.71, 11.648], [0.268, 4.088, 5.655], [0.856, 7.983, 5.757], [8.38, 4.914, 23.632], [9.522, 8.328, 20.06], [1.836, 3.161, 23.256], [2.748, 4.922, 16.838], [8.378, 1.415, 23.627], [0.365, 10.162, 21.87], [9.751, 8.411, 22.157], [5.116, 1.558, 15.938], [6.934, 4.853, 19.599], [0.363, 3.163, 21.868], [3.446, 7.038, 16.089], [7.099, 8.401, 19.347], [1.8, 1.37, 19.816], [3.088, 10.169, 21.672], [1.82, 7.186, 17.527], [1.837, 10.162, 23.258], [1.837, 6.661, 23.252], [7.088, 6.662, 23.26], [1.719, 8.409, 19.874], [2.849, 3.145, 19.53], [4.503, 8.414, 22.154], [5.486, 1.335, 18.158], [3.131, 8.414, 23.624], [8.115, 10.057, 19.572], [0.371, 8.466, 18.438], [0.643, 4.858, 15.683], [7.084, 3.161, 23.256], [1.574, 10.143, 17.952], [8.249, 3.272, 19.599], [0.709, 5.098, 17.813], [0.688, 1.413, 23.684], [9.815, 6.69, 18.091], [3.131, 4.911, 23.622], [9.751, 1.412, 22.156], [0.375, 1.248, 18.327], [5.94, 8.416, 23.684], [5.613, 3.161, 21.866], [4.459, 3.143, 18.159], [9.56, 1.594, 19.894], [9.547, 1.82, 16.765], [8.247, 6.644, 19.437], [3.09, 6.664, 21.668], [7.744, 6.366, 15.154], [5.615, 6.664, 21.87], [4.498, 1.411, 22.156], [0.69, 4.915, 23.682], [1.31, 3.072, 18.073], [8.339, 10.162, 21.673], [7.086, 10.162, 23.256], [9.749, 4.912, 22.157], [8.381, 8.412, 23.63], [5.412, 4.945, 18.29], [0.69, 8.409, 23.683], [2.997, 6.794, 19.584], [3.024, 10.159, 19.546], [4.267, 1.429, 19.998], [4.224, 4.954, 20.008], [4.428, 10.173, 18.114], [9.431, 4.894, 20.088], [8.338, 6.662, 21.674], [0.365, 6.662, 21.862], [5.939, 4.912, 23.681], [6.999, 1.272, 19.53], [1.782, 5.111, 19.504], [4.502, 4.912, 22.152], [5.937, 1.412, 23.683], [3.084, 3.158, 21.669], [3.13, 1.414, 23.632], [4.226, 8.423, 20.081], [8.335, 3.166, 21.672], [9.55, 10.033, 18.177], [5.617, 10.163, 21.864], [8.672, 3.063, 16.741], [5.879, 9.895, 14.654], [5.397, 8.456, 18.518], [2.17, 4.573, 15.408], [6.87, 0.23, 16.91], [5.465, 7.32, 15.786], [6.413, 3.302, 15.433], [7.213, 1.541, 14.694], [6.585, 6.3, 16.068], [9.261, 5.311, 14.897], [5.776, 4.929, 16.16], [8.419, 3.719, 15.434], [9.342, 4.011, 17.816], [3.515, 1.71, 14.779], [3.229, 8.531, 14.789], [2.48, 3.222, 14.888], [6.238, 0.514, 15.529], [7.008, 6.378, 17.604], [4.348, 6.682, 18.04], [2.779, 5.778, 14.622]]}, "structure_after_r2SCAN": {"cell_angstrom": [10.5, 10.5, 29.0], "elements": "O O O Si O O Si Si O O O O O O Si O O Si Si O O O Si O O Si Si Si Si O O O Si Si O O O O O O O O O Si O Si O O O O O O Si Si Si O Si O Si O Si O O Si O Si Si O O O O O O O Hf O O O Hf O O O Hf O O O O Hf Hf Hf O Hf Hf Hf O Hf Hf O Hf O Hf Hf O O O Hf Hf O O O O O Hf O O O Hf O O O Hf Hf O Hf O Hf Hf O O O O O O O O O Hf O O O O O O O P O Li P O O Li O P Li O O O Li O O P O O O", "tags": "00101011101100111000011000001111010101111000110011001100011111110000110021212221121112122211212111211121221221111212221222212111111222112222121211111111111111111111", "positions_angstrom": [[1.993, 1.491, 8.91], [4.124, 2.274, 7.513], [2.26, 8.544, 12.372], [9.264, 4.665, 5.989], [8.84, 9.955, 10.587], [5.684, 2.677, 5.482], [5.587, 10.539, 9.331], [3.684, 3.887, 11.255], [7.005, 0.95, 9.634], [8.797, 4.752, 7.544], [7.832, 3.947, 17.647], [0.88, 5.706, 9.688], [2.145, 7.383, 7.973], [10.11, 0.345, 8.666], [6.407, 5.159, 10.71], [10.126, 8.885, 12.516], [3.515, 3.608, 9.685], [0.971, 0.713, 7.903], [4.201, 2.12, 5.907], [4.209, 0.537, 5.545], [8.827, 8.846, 5.998], [3.644, 2.517, 12.096], [8.502, 0.229, 9.238], [0.707, 1.694, 6.62], [6.186, 9.282, 5.978], [2.077, 8.446, 6.741], [9.853, 7.606, 6.308], [4.667, 9.713, 6.366], [4.536, 1.197, 11.802], [4.895, 8.216, 12.459], [10.404, 4.117, 11.595], [6.642, 4.63, 9.192], [0.854, 7.152, 8.938], [8.898, 3.664, 11.265], [7.365, 2.613, 7.612], [5.171, 4.473, 11.476], [4.688, 10.034, 7.955], [4.515, 0.908, 10.198], [0.578, 6.536, 12.189], [0.805, 8.219, 10.175], [3.81, 0.066, 12.643], [10.065, 7.369, 7.935], [2.804, 2.816, 5.334], [7.881, 3.848, 8.53], [5.854, 9.175, 10.161], [7.503, 1.481, 12.961], [1.689, 9.894, 7.345], [1.978, 3.761, 7.611], [8.831, 3.242, 9.694], [6.058, 6.698, 10.619], [3.549, 8.567, 6.065], [7.71, 10.076, 8.002], [3.626, 9.029, 13.09], [0.972, 5.277, 11.262], [2.926, 2.761, 8.48], [8.186, 3.61, 5.316], [1.425, 3.113, 6.226], [7.53, 8.234, 12.034], [8.658, 9.388, 12.083], [8.163, 0.03, 13.098], [6.062, 8.121, 11.354], [8.549, 2.396, 12.16], [6.065, 1.476, 12.252], [0.844, 8.098, 11.808], [9.304, 6.249, 5.572], [7.235, 2.443, 5.99], [7.643, 9.903, 6.391], [7.726, 0.898, 5.7], [7.796, 4.842, 11.513], [2.461, 4.837, 11.691], [0.268, 4.088, 5.655], [0.856, 7.983, 5.757], [9.1, 5.887, 23.58], [10.245, 9.29, 19.996], [2.555, 4.134, 23.204], [3.313, 5.696, 16.8], [9.097, 2.388, 23.575], [1.084, 11.135, 21.818], [10.47, 9.384, 22.105], [5.689, 2.825, 16.065], [7.671, 5.86, 19.626], [1.082, 4.136, 21.816], [4.129, 7.6, 16.02], [7.799, 9.345, 19.257], [2.471, 2.325, 19.758], [3.807, 11.142, 21.62], [2.513, 8.033, 17.444], [2.556, 11.135, 23.206], [2.556, 7.634, 23.199], [7.807, 7.635, 23.207], [2.413, 9.356, 19.774], [3.465, 4.137, 19.51], [5.222, 9.387, 22.102], [6.135, 2.345, 18.218], [3.85, 9.387, 23.572], [8.826, 10.988, 19.536], [1.087, 9.414, 18.327], [1.241, 5.651, 15.614], [7.803, 4.134, 23.204], [2.251, 11.116, 17.877], [8.987, 4.282, 19.567], [1.334, 6.05, 17.752], [1.407, 2.386, 23.632], [10.485, 7.669, 18.022], [3.85, 5.884, 23.57], [10.47, 2.385, 22.104], [1.019, 2.191, 18.288], [6.659, 9.389, 23.632], [6.332, 4.134, 21.814], [5.072, 4.136, 18.211], [10.247, 2.557, 19.867], [10.016, 2.8, 16.872], [8.943, 7.63, 19.375], [3.809, 7.637, 21.616], [8.332, 7.217, 15.066], [6.335, 7.637, 21.817], [5.217, 2.384, 22.104], [1.409, 5.888, 23.63], [1.842, 4.041, 18.099], [9.058, 11.135, 21.621], [7.805, 11.135, 23.204], [10.468, 5.886, 22.105], [9.1, 9.385, 23.578], [6.143, 5.861, 18.3], [1.409, 9.382, 23.63], [3.707, 7.745, 19.528], [3.687, 11.118, 19.495], [4.953, 2.388, 19.99], [4.948, 5.946, 19.991], [5.044, 11.204, 18.065], [10.202, 5.84, 19.998], [9.057, 7.635, 21.622], [1.084, 7.634, 21.81], [6.658, 5.885, 23.629], [7.698, 2.153, 19.474], [2.48, 6.066, 19.434], [5.221, 5.885, 22.1], [6.656, 2.384, 23.63], [3.803, 4.131, 21.617], [3.849, 2.387, 23.58], [4.936, 9.38, 20.002], [9.054, 4.139, 21.62], [10.227, 10.97, 18.114], [6.336, 11.136, 21.811], [9.151, 4.036, 16.731], [5.47, 11.114, 14.914], [6.064, 9.453, 18.388], [2.741, 5.208, 15.385], [7.289, 1.133, 16.78], [6.114, 8.336, 15.731], [6.759, 4.266, 15.261], [7.426, 2.142, 14.457], [7.185, 7.26, 16.003], [9.785, 6.044, 14.73], [6.25, 5.951, 16.105], [8.797, 4.477, 15.357], [9.863, 5.102, 17.649], [3.987, 2.236, 15.196], [3.511, 8.906, 14.681], [2.924, 3.773, 15.063], [6.431, 1.528, 15.566], [7.674, 7.286, 17.522], [5.024, 7.542, 17.985], [3.507, 6.229, 14.516]]}, "run_times": ["melt and quench of 2 cells with the learned potential PET-MAD, 64 runs (164 atoms): 2,331 to 5,961 s each on 4 vCPUs (AMD EPYC, Intel Xeon).", "r²SCAN relaxation, 128 runs (164 atoms): 110 to 1,378 s each on 16 vCPUs (AMD EPYC, Intel Xeon).", "HSE06 single point, 4 runs (164 atoms): 411 to 694 s each on 16 vCPUs (AMD EPYC, Intel Xeon)."]}